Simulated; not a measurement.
{"formula": "Y9InSi3S21", "space_group": "R3", "property": "electric field gradients and quadrupole couplings", "method": {"name": "r²SCAN", "program": "dft", "known_error": "In our tests on 74 crystals, 83 quadrupole couplings of various elements lay typically 10% from the measured ones, and within 25% four times in five, though small ones can be far off."}, "notes": ["The gradients are for atoms at rest. Vzz is the tensor's principal value of largest size. A coupling is the size of eQVzz/h, for the isotope's tabulated quadrupole moment Q (Stone, IAEA, INDC(NDS)-0833, 2021). A site's number counts its element's sites in the structure's order.", "Spin–orbit coupling is left out, which can move the gradients at and beside In. In our tests it moved some heavy elements' by next to nothing, and Bi's in Bi₂Se₃ by over half.", "The remaining notes are on the crystal's structure and ground state.", "The gap in r²SCAN is typically 20 to 30% too narrow, by our tests."], "caution": "Some of these results are doubtful; see the notes after them.", "structure": {"cell": {"a": 17.138, "c": 17.038}, "sites": [["Y", "9b", 0.0305, 0.1983, 0], ["Y", "9b", 0.0323, 0.1879, 0.6613], ["Y", "9b", 0.0348, 0.1998, 0.3218], ["Y", "9b", 0.1665, 0.6987, 0.489], ["Y", "9b", 0.1679, 0.7009, 0.166], ["Y", "9b", 0.1771, 0.6979, 0.8279], ["In", "3a", 0, 0, 0.4005], ["In", "3a", 0, 0, 0.9008], ["Si", "9b", 0.0011, 0.6698, 0.0237], ["Si", "9b", 0.0034, 0.3335, 0.5238], ["S", "9b", 0.0047, 0.6691, 0.9006], ["S", "9b", 0.0054, 0.3367, 0.4006], ["S", "9b", 0.0153, 0.5604, 0.4061], ["S", "9b", 0.0219, 0.1374, 0.4793], ["S", "9b", 0.0225, 0.5635, 0.7411], ["S", "9b", 0.0222, 0.139, 0.8198], ["S", "9b", 0.0233, 0.5676, 0.073], ["S", "9b", 0.0227, 0.1417, 0.1525], ["S", "9b", 0.1202, 0.3515, 0.9074], ["S", "9b", 0.1247, 0.3506, 0.5741], ["S", "9b", 0.1243, 0.3585, 0.2388], ["S", "9b", 0.1366, 0.1169, 0.9799], ["S", "9b", 0.1396, 0.1149, 0.3192], ["S", "9b", 0.1422, 0.1192, 0.6524]], "relaxed_in": "r²SCAN", "starting_structure": "a guess, made by putting other elements into another crystal's structure, and relaxing or resizing it with learned potentials"}, "values": {"sites": {"Y1": {"Vzz_1e21_V_per_m2": -5.76, "asymmetry": 0.43}, "Y2": {"Vzz_1e21_V_per_m2": 5.93, "asymmetry": 0.85}, "Y3": {"Vzz_1e21_V_per_m2": -4.82, "asymmetry": 0.72}, "Y4": {"Vzz_1e21_V_per_m2": -4.98, "asymmetry": 0.52}, "Y5": {"Vzz_1e21_V_per_m2": -5.32, "asymmetry": 0.63}, "Y6": {"Vzz_1e21_V_per_m2": 5.85, "asymmetry": 0.96}, "In1": {"Vzz_1e21_V_per_m2": 1.56, "asymmetry": 0.0, "Vzz_axis": "along c", "isotope": "115In", "quadrupole_coupling_size_MHz": 29.1, "highest_NQR_line_MHz": 4.84}, "In2": {"Vzz_1e21_V_per_m2": 1.53, "asymmetry": 0.0, "Vzz_axis": "along c", "isotope": "115In", "quadrupole_coupling_size_MHz": 28.5, "highest_NQR_line_MHz": 4.75}, "Si1": {"Vzz_1e21_V_per_m2": -1.0, "asymmetry": 0.24}, "Si2": {"Vzz_1e21_V_per_m2": -0.98, "asymmetry": 0.55}, "S1": {"Vzz_1e21_V_per_m2": 9.38, "asymmetry": 0.06, "isotope": "33S", "quadrupole_coupling_size_MHz": 15.7, "highest_NQR_line_MHz": 7.87}, "S2": {"Vzz_1e21_V_per_m2": 9.35, "asymmetry": 0.05, "isotope": "33S", "quadrupole_coupling_size_MHz": 15.7, "highest_NQR_line_MHz": 7.85}, "S3": {"Vzz_1e21_V_per_m2": 9.85, "asymmetry": 0.26, "isotope": "33S", "quadrupole_coupling_size_MHz": 16.5, "highest_NQR_line_MHz": 8.36}, "S4": {"Vzz_1e21_V_per_m2": 4.3, "asymmetry": 0.52, "isotope": "33S", "quadrupole_coupling_size_MHz": 7.21, "highest_NQR_line_MHz": 3.76}, "S5": {"Vzz_1e21_V_per_m2": 9.63, "asymmetry": 0.21, "isotope": "33S", "quadrupole_coupling_size_MHz": 16.2, "highest_NQR_line_MHz": 8.14}, "S6": {"Vzz_1e21_V_per_m2": 4.41, "asymmetry": 0.7, "isotope": "33S", "quadrupole_coupling_size_MHz": 7.4, "highest_NQR_line_MHz": 3.99}, "S7": {"Vzz_1e21_V_per_m2": 9.76, "asymmetry": 0.07, "isotope": "33S", "quadrupole_coupling_size_MHz": 16.4, "highest_NQR_line_MHz": 8.2}, "S8": {"Vzz_1e21_V_per_m2": -3.72, "asymmetry": 0.91, "isotope": "33S", "quadrupole_coupling_size_MHz": 6.24, "highest_NQR_line_MHz": 3.53}, "S9": {"Vzz_1e21_V_per_m2": 9.94, "asymmetry": 0.15, "isotope": "33S", "quadrupole_coupling_size_MHz": 16.7, "highest_NQR_line_MHz": 8.37}, "S10": {"Vzz_1e21_V_per_m2": 9.46, "asymmetry": 0.11, "isotope": "33S", "quadrupole_coupling_size_MHz": 15.9, "highest_NQR_line_MHz": 7.96}, "S11": {"Vzz_1e21_V_per_m2": 9.78, "asymmetry": 0.2, "isotope": "33S", "quadrupole_coupling_size_MHz": 16.4, "highest_NQR_line_MHz": 8.26}, "S12": {"Vzz_1e21_V_per_m2": 4.35, "asymmetry": 0.54, "isotope": "33S", "quadrupole_coupling_size_MHz": 7.29, "highest_NQR_line_MHz": 3.82}, "S13": {"Vzz_1e21_V_per_m2": 4.4, "asymmetry": 0.77, "isotope": "33S", "quadrupole_coupling_size_MHz": 7.38, "highest_NQR_line_MHz": 4.04}, "S14": {"Vzz_1e21_V_per_m2": -3.75, "asymmetry": 0.8, "isotope": "33S", "quadrupole_coupling_size_MHz": 6.29, "highest_NQR_line_MHz": 3.47}}}, "ground_state": {"method": "r²SCAN", "program": "dft", "energy_above_hull_meV_per_atom": 1, "magnetic_order": "none"}, "notes_on_the_results": {"notes": ["By Löwdin's projections, In1's p orbital along the axis of Vzz holds 0.54 electrons, and the two across it 0.58 each on average; In2's p orbital along the axis of Vzz holds 0.54 electrons, and the two across it 0.58 each on average. These counts move charge from anions to cations, so they compare only between sites with like neighbours, and to about 0.03 electron. In our tests an imbalance of under 0.2 electron followed the gradient poorly.", "Where the asymmetry is near 1, Vzz's sign and axis say little."]}, "run_times": {"this_property": ["r²SCAN single point with electric field gradients (68 atoms, 54 k-points): 80 s on 16 vCPUs (Intel Xeon).", "r²SCAN single point (68 atoms, 54 k-points): 2.0 min on 16 vCPUs (AMD EPYC).", "Together these used 53 vCPU-minutes."]}}